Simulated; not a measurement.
{"formula": "Zr2Ru6C", "space_group": "Fm-3m", "property": "orbital make-up of the electronic states", "method": {"name": "r²SCAN, with Löwdin's projections of the states", "program": "our DFT code", "known_error": "In our tests on 61 crystals, our DFT code and VASP agreed within 0.05 eV on a centre and 1 point on a share nine times in ten, but another choice of orbitals often changes a share by 10 to 60% of itself, and typically moves a centre by 0.1 eV, or by 0.3 for an early metal's d and 0.7 for a metal's p."}, "notes": ["Our DFT code projects the states on free atoms' orbitals, made orthogonal by Löwdin's method, and our own script averages over energy, so counts and shares are approximate.", "A shell's centre is the mean energy of the middle 80% of its filled states, over all its element's atoms, and its marks are the means around their 10% and 90% points. Its count includes its share of the bonds, so a formally empty shell has one too.", "Energies are from the Fermi level, and states are counted down to −12 eV, or −17 for Zr 4d and C 2p. A shell may have gaps between its marks, so its centre is a mean and needn't be a level. Weight in a distant band can pull a mark far out, and the centre too.", "Densities of states are of both spins, and are converged to about 5%, except beside narrow peaks and in dips. Those at the Fermi level are averaged over about 0.1 eV, so beside a steep edge they take in its tail.", "The rest of the states lies in shells that aren't named, such as most elements' outer s, or in no orbital, as between the atoms. Most metals' empty p shells aren't projected on, so their neighbours' counts and shares take in part of that weight."], "values": {"filled_shells": {"Zr 4d": {"electrons_per_atom": 2.9, "centre_eV": -2.43, "lower_mark_eV": -4.5, "upper_mark_eV": -0.5}, "Ru 4d": {"electrons_per_atom": 7.2, "centre_eV": -2.36, "lower_mark_eV": -4.7, "upper_mark_eV": -0.5}, "C 2p": {"electrons_per_atom": 3.1, "centre_eV": -5.52, "lower_mark_eV": -6.6, "upper_mark_eV": -1.9}}, "states_at_the_fermi_level_per_eV_per_atom": 0.69, "mean_states_per_eV_per_atom_in_ranges_from_the_fermi_level": {"−1.5 to 0 eV": 1.34, "−0.3 to 0 eV": 1.05, "0 to 0.3 eV": 0.67, "0 to 1.5 eV": 0.47}, "shares_at_the_fermi_level_percent": {"Ru 4d": 74, "Zr 4d": 12, "C 2p": 2, "the rest": 12}, "states_at_the_fermi_level_per_eV_per_atom_of_its_element": {"Zr 4d": 0.36, "Ru 4d": 0.77, "C 2p": 0.13}}, "structure": {"cell": {"a": 7.988}, "sites": [["Zr", "8c", 0.25, 0.25, 0.25], ["Ru", "24e", 0.2571, 0, 0], ["C", "4a", 0, 0, 0]], "relaxed_in": "r²SCAN", "starting_structure": "a calculated one, made by putting other elements into a structure from the Materials Project or the Crystallography Open Database and relaxing it with the learned potential PET-OMat"}, "ground_state": {"method": "r²SCAN", "program": "our DFT code", "energy_above_hull_meV_per_atom": 44, "magnetic_order": "none"}, "notes_on_the_results": {"notes": ["Within 1.5 eV of the Fermi level the density of states, per eV and atom and averaged over about 0.1 eV, is highest (1.64) at −0.50 eV. Within 1.5 eV of the Fermi level it is lowest (0.34) at +0.90 eV."]}, "run_times": {"this_property": ["Our DFT code, r²SCAN single point with density of states (9 atoms, 8×8×8 k-mesh, 14×14×14 k-mesh for the density of states): 24 s on 4 vCPUs (AMD EPYC)."]}}